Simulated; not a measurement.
{"formula": "VNi2Pt", "space_group": "I-4m2", "property": "magnetic ordering temperature, exchange couplings and magnons", "method": {"name": "r²SCAN linear response, with a classical Monte Carlo", "program": "The DFT code and UppASD 6.0.2"}, "notes": ["The spins are turned slightly, with all the electrons free to relax, and the energy is mapped on E = −Σ J e·e over pairs of unit vectors, so a positive J favours parallel spins.", "The model leaves out anisotropy, which can hold a collinear order against a small gain.", "The Curie–Weiss temperature is much rougher than an ordering temperature, and can have the wrong sign where couplings compete.", "A coupling's neighbours are the number of such pairs that an atom of its first site has, on average.", "An element's sites are numbered as they come in the structure.", "The values leave out spin–orbit coupling."], "caution": "Some of these results are doubtful; see the notes after them.", "structure": {"cell": {"a": 3.623, "c": 7.438}, "sites": [["V", "2a", 0, 0, 0], ["Ni", "2b", 0, 0, 0.5], ["Ni", "2c", 0, 0.5, 0.25], ["Pt", "2d", 0, 0.5, 0.75]], "relaxed_in": "r²SCAN", "starting_structure": "a calculated one from the Alexandria database"}, "values": {"neel_temperature_K": null, "mean_field_temperature_K": null, "curie_weiss_temperature_K": 40, "model_keeps_the_order": false, "magnon_bandwidth_meV": null, "mean_spins_by_hirshfeld_partitioning_μB": {"V": 0.66}, "chief_couplings": [{"pair": "V–V", "distance_Å": 3.62, "neighbours": 4, "spins": "opposed", "J_meV": -3.35}, {"pair": "V–V", "distance_Å": 4.52, "neighbours": 8, "spins": "half opposed", "J_meV": -1.16}, {"pair": "V–V", "distance_Å": 5.12, "neighbours": 4, "spins": "parallel", "J_meV": 5.98}, {"pair": "V–V", "distance_Å": 6.83, "neighbours": 8, "spins": "opposed", "J_meV": 0.25}, {"pair": "V–V", "distance_Å": 6.83, "neighbours": 8, "spins": "parallel", "J_meV": 0.15}, {"pair": "V–V", "distance_Å": 7.44, "neighbours": 2, "spins": "parallel", "J_meV": 0.67}, {"pair": "V–V", "distance_Å": 9.03, "neighbours": 8, "spins": "parallel", "J_meV": 0.31}, {"pair": "V–V", "distance_Å": 10.25, "neighbours": 2, "spins": "parallel", "J_meV": 0.79}, {"pair": "V–V", "distance_Å": 10.25, "neighbours": 2, "spins": "parallel", "J_meV": 0.57}]}, "ground_state": {"method": "r²SCAN", "program": "dft", "energy_above_hull_meV_per_atom": 0, "magnetic_order": "antiferromagnetic"}, "notes_on_the_results": {"notes": ["The state that began with all its spins parallel has lost its moments, and lies 7.0 meV per spin above this order in r²SCAN, which is far less than parallel spins do in the model. So its spins don't follow the model, and none of these values can be relied on.", "In this calculation it is a metal. The moment on Ni1 (0.13 μB) counts as induced, and not as a spin. Induced moments are by Hirshfeld's partitioning. The spins of V are given the atoms' own moments, by Hirshfeld's partitioning, since the DFT code's figure for the moment that turns with each is much smaller, or of the other sign. The magnons depend on that choice, and are rough.", "All of one atom's couplings add up to: V +45.3 meV. In such a sum each counts as positive where it favours this order. The model fades them out between 12 and 24 Å, and each sum is of the faded ones, though the chief couplings are given whole. Pairs that the crystal's symmetry relates have different couplings in this order, which no Heisenberg model on a rigid lattice would give. The couplings are therefore averaged, and then add up to: V +47.6 meV. In the model, parallel spins lie 19 meV per spin above this order, with the structure held.", "In the model this order is stable against every small turn, so no spiral, canting or other order lies lower. That is for the averaged couplings. With those that were calculated, a small turn lowers this order's energy markedly, so a canted state or another order may lie lower.", "In a classical Monte Carlo (UppASD) it orders at 150 K, against 184 K in mean field. Moments this small change their size as they turn, which the model leaves out, so the temperatures may be wrong by a factor of two or more.", "Magnons, by UppASD's linear spin-wave theory without anisotropy: their band is 214 meV wide, and long waves travel at 53 km/s in the fastest direction. The long waves' speed in the slowest direction couldn't be settled. The higher magnons would be broadened by the electrons' spin flips. The model holds these small moments at a fixed size, so its magnons may be far off.", "Since the couplings that were calculated leave this order far from stable, neither its ordering temperatures nor its magnons count as values.", "The response is on a k-mesh of 1,000 points, with a smearing of 0.1 eV.", "A metal's distant couplings converge slowly. In our test on 142 metals of up to 16 atoms, by the force theorem, a k-mesh 1.5 times as fine, with the couplings faded out by 36 Å, changed the mean-field temperature by a median 1%. It changed those stiffnesses and magnon speeds that we would give as values by a median 3%, and one in ten by over 14%, and it reversed the order's stability against small turns in 9 of the metals.", "The remaining notes are on the crystal's structure and ground state.", "Only some starts reach its moments, and DFT often gives such a metal moments that the real one lacks, so this one's may not be real."]}, "run_times": {"this_property": ["r²SCAN single point (8 atoms, 144 k-points, spin-polarised, light settings): 14 s on 4 vCPUs (AMD EPYC).", "r²SCAN single point with exchange couplings (8 atoms, 1,000 k-points, spin-polarised): 18 min on 8 vCPUs (Intel Xeon).", "UppASD, classical Heisenberg Monte Carlo temperature scan with the model's ground state and spin waves (2 spins and 1,206 couplings per cell, supercells of some thousands of spins): 7.6 min on 2 vCPUs (AMD EPYC).", "Together these used 2.7 vCPU-hours."]}}